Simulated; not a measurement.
{"formula": "LaMgPt4", "space_group": "F-43m", "property": "electron–phonon coupling and superconductivity", "method": {"name": "Harmonic phonons and their coupling to the electrons by linear response in r²SCAN, without spin–orbit coupling, and then the isotropic Eliashberg equations, with an assumed μ* of 0.13, the conventional value (arXiv:cond-mat/9604124), which we take at the phonons' root mean square energy", "program": "dft", "known_error": "In our tests on 39 superconductors it gave 0.3 to 5.5 times the measured transition temperature, and typically 1.3 times, on 20 its λ was typically 1.5 times the value inferred from experiment, and a few metals that hardly superconduct, or don't, got transitions of up to 12 K."}, "notes": ["The mesh of phonons stands for a supercell 13 Å wide. The electrons' smearing of 0.4 eV, with which the phonons were calculated, can hide a weak charge-density wave. For the sums over the Fermi surface, the phonons and their coupling were interpolated onto a much denser mesh.", "Spin–orbit coupling is left out, which may matter with Pt.", "Our own script gets the gap at 0 K, which is Δ and not 2Δ, from the isotropic transition by Mitrović's fit, the coherence length from that gap, and the penetration depth from λ and the plasma energy, as means over directions for a crystal without defects."], "caution": "Some of these results are doubtful; see the notes after them.", "structure": {"cell": {"a": 7.652}, "sites": [["La", "4a", 0, 0, 0], ["Mg", "4c", 0.25, 0.25, 0.25], ["Pt", "16e", 0.624, 0.624, 0.624]], "relaxed_in": "r²SCAN", "starting_structure": "a calculated one from the Alexandria database"}, "values": {"electron_phonon_coupling_lambda": 0.54, "lambda_by_the_element_that_moves": {"La": 0.06, "Mg": 0.03, "Pt": 0.45}, "three_lowest_branches_share_of_lambda_percent": 59, "most_strongly_coupled_share_of_the_zone_that_gives_half_of_lambda_percent": 34, "superconducting_temperature_K": 0.64, "superconducting_temperature_at_other_mu_star_K": {"0.10": 1.0, "0.16": 0.37}, "superconducting_temperature_anisotropic_K": 0.72, "superconducting_temperature_by_mcmillans_formula_K": 0.74, "superconducting_temperature_by_allen_and_dynes_formula_K": 0.76, "superconducting_gap_meV": 0.098, "london_penetration_depth_nm": 56, "coherence_length_nm": 810, "sommerfeld_coefficient_with_phonon_enhancement_mJ_per_K2_per_mol_of_formula_units": 8.6, "states_of_both_spins_at_fermi_level_per_eV_per_atom": 0.4, "plasma_energy_eV": 4.4, "root_mean_square_fermi_speed_1e6_m_per_s": 0.59, "coupling_weighted_logarithmic_mean_phonon_energy_meV": 6.1, "coupling_weighted_root_mean_square_phonon_energy_meV": 8.6, "lambda_times_mean_square_phonon_energy_meV2": 39, "phonon_energy_below_which_half_of_lambda_lies_meV": 5.5, "highest_phonon_energy_meV": 28}, "ground_state": {"method": "r²SCAN", "program": "dft", "energy_above_hull_meV_per_atom": 22, "magnetic_order": "none"}, "notes_on_the_results": {"notes": ["The anisotropic transition temperature is from equations that let the gap vary over the Fermi surface, and follow the density of states away from the Fermi level. At a quarter of that temperature, the middle 90% of the states at the Fermi level have gaps of 0.088 to 0.142 meV, a spread of 52% of their mean. With a transition under 1 K, that spread is unsure, and isn't among the values.", "With an eighth of the points on the mesh for the Fermi surface, λ comes out 2% lower, and the transition within 0.1 K. The full mesh's density of states is within 3% of the converged one. The phonons' own mesh wasn't refined. At q = (0.5, 0.5, 0.5) in the reciprocal axes of the cell that is given, where a distortion would double the primitive cell, the phonons are merely interpolated, so an instability there could be missed.", "The remaining notes are on the crystal's structure and ground state.", "Spin–orbit coupling takes the ground state's density of states at the Fermi level from 0.40 to 0.56 per eV per atom. So large a change may come from a sharp peak, and is then unreliable."]}, "run_times": {"this_property": ["r²SCAN single point, 2 runs (6 atoms): 10 s (9×9×9 k-mesh) and 13 s (5×5×5 k-mesh) on 4 vCPUs (Intel Xeon).", "r²SCAN relaxation (6 atoms, 7×7×7 k-mesh, 3 steps): 13 s on 4 vCPUs (Intel Xeon).", "r²SCAN DFPT electron–phonon coupling with its ground state, Boltzmann resistivity and Eliashberg equations (6 atoms, 432 k-points, 16-point q-mesh, 8,192-point fine k- and q-mesh): 22 min on 16 vCPUs (Intel Xeon).", "Together these used 6.0 vCPU-hours."]}}